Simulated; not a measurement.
{"formula": "C15H16N2O3", "space_group": "P-1", "property": "refractive index and optical absorption", "method": {"name": "r²SCAN+rVV10 by independent particles, moved to HSE06's gap, without excitons, local fields, phonons or spin–orbit coupling", "program": "dft", "known_error": "In our tests on three crystals of molecules or rare-gas atoms the refractive index was 6 to 9% too high, partly because their relaxed cells are denser than the measured ones."}, "notes": ["Local fields, which are strong in a molecule or a molecular ion, would lower the index most along its bonds, and can halve the birefringence, though they hardly changed a carbonate's.", "The onsets rest on HSE06's gap, which is too narrow in such crystals, and leave out excitons, which lower a real edge and so take back much of that error, or reverse it. In our two tests, that gap lay 0.3 and 0.4 eV above the measured edge of absorption.", "Coordinates of k are in the reciprocal axes of the conventional cell.", "The remaining notes are on the crystal's structure and ground state.", "In a crystal of molecules, the gap in r²SCAN+rVV10 was typically 35 to 45% narrower than by G₀W₀ in our tests."], "values": {"refractive_index_at_long_wavelengths": 1.74, "electronic_permittivity": 3.03, "refractive_index_at_589_nm": 1.78, "refractive_index_at_589_nm_by_polarisation": {"at 57° from b": 1.64, "at 15° from a": 1.74, "at 38° from b": 1.96}, "birefringence_at_long_wavelengths": 0.273, "birefringence_at_589_nm": 0.317, "abbe_number": 23, "onset_of_direct_absorption_at_1_per_μm_eV": 4.44, "onset_above_band_gap_eV": 0.28, "onset_of_direct_absorption_at_10_per_μm_eV": 4.57, "direct_absorption_at_589_nm_per_μm": 0, "efficiency_of_an_ideal_solar_cell_0.5_μm_thick_by_direct_absorption_percent": 0.0}, "structure": {"cell": {"a": 7.828, "b": 8.194, "c": 11.063, "alpha": 98.81, "beta": 111.81, "gamma": 96.19}, "sites": [["C", "2i", 0.0069, 0.0558, 0.3199], ["C", "2i", 0.0132, 0.8235, 0.758], ["C", "2i", 0.1489, 0.0324, 0.6715], ["C", "2i", 0.1626, 0.8608, 0.075], ["C", "2i", 0.1675, 0.6279, 0.4495], ["C", "2i", 0.1914, 0.7916, 0.8247], ["C", "2i", 0.2051, 0.6964, 0.027], ["C", "2i", 0.2324, 0.5728, 0.099], ["C", "2i", 0.2599, 0.5184, 0.8589], ["C", "2i", 0.2712, 0.4119, 0.0548], ["C", "2i", 0.2847, 0.3934, 0.9279], ["C", "2i", 0.3258, 0.9984, 0.7393], ["C", "2i", 0.3483, 0.8765, 0.8158], ["C", "2i", 0.3787, 0.6431, 0.3302], ["C", "2i", 0.4889, 0.2911, 0.4304], ["H", "2i", 0.0134, 0.8626, 0.0254], ["H", "2i", 0.0573, 0.6294, 0.3546], ["H", "2i", 0.1057, 0.2432, 0.2303], ["H", "2i", 0.1451, 0.0303, 0.374], ["H", "2i", 0.1344, 0.1286, 0.613], ["H", "2i", 0.147, 0.5045, 0.474], ["H", "2i", 0.1596, 0.723, 0.527], ["H", "2i", 0.1966, 0.8798, 0.1813], ["H", "2i", 0.2394, 0.9656, 0.0551], ["H", "2i", 0.2765, 0.509, 0.7654], ["H", "2i", 0.3203, 0.2793, 0.8879], ["H", "2i", 0.3663, 0.3224, 0.4461], ["H", "2i", 0.4459, 0.0698, 0.7332], ["H", "2i", 0.4846, 0.8444, 0.8662], ["H", "2i", 0.4633, 0.1567, 0.3879], ["H", "2i", 0.487, 0.6408, 0.6406], ["O", "2i", 0.2133, 0.6005, 0.2196], ["O", "2i", 0.2921, 0.3007, 0.1226], ["O", "2i", 0.4688, 0.3371, 0.677], ["N", "2i", 0.2166, 0.6659, 0.9048], ["N", "2i", 0.3497, 0.664, 0.4435]], "relaxed_in": "r²SCAN+rVV10", "starting_structure": "a measured one from the Crystallography Open Database"}, "ground_state": {"method": "r²SCAN+rVV10", "program": "dft", "energy_above_hull_meV_per_atom": 193, "magnetic_order": "none"}, "notes_on_the_results": {"notes": ["Every transition is moved up by 0.80 eV, which makes the least direct gap 4.19 eV, as in HSE06. The band gap in HSE06 is 4.16 eV, and without phonons nothing is absorbed between the two.", "The transition across r²SCAN+rVV10's least direct gap, at the zone-boundary point k = (0, 0, 0.5), is forbidden or nearly so: its Kane energy 2|p|²/m is under 0.01 eV. The first transition at that point whose mean Kane energy is 1 eV or more lies 0.64 eV higher.", "Some polarisation reaches 1 per μm at 4.29 eV, and at 4.88 eV all of them do, a spread of 0.60 eV. The first polarisation lies at 16° from c and the last at 44° from a, 88° apart.", "Up to 11 eV, the mean ε₂, smoothed by 0.1 eV, has peaks of 3.5 at 4.7 eV, 4.7 at 6.0 eV, 1.8 at 7.2 eV and 1.7 at 8.9 eV.", "The remaining notes are on the crystal's structure and ground state.", "Its volume ends 5% smaller than in the measured structure from which it began. The calculation leaves out thermal and zero-point expansion."]}, "run_times": {"this_property": ["HSE06 single point with band energies (72 atoms, 12 k-points, bands at 7 k-points): 51 s on 32 vCPUs (Intel Xeon).", "r²SCAN+rVV10 single point with independent-particle optics (72 atoms, 36 k-points, 267 bands, k·p interpolation between the k-points): 50 s on 16 vCPUs (Intel Xeon).", "r²SCAN+rVV10 single point with independent-particle optics (72 atoms, 36 k-points, 1 k-point for the optics, 98 empty bands): 44 s on 16 vCPUs (Intel Xeon).", "Together these used 52 vCPU-minutes."]}}